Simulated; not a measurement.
{"formula": "CdAl2Te4", "space_group": "I-4", "property": "point defect", "of": {"defect": "Al on Cd's site"}, "method": {"name": "HSE06 supercell at one k-point, with the atoms held where r²SCAN+rVV10 left them after a search in PBEsol, and corrected for its size", "program": "VASP 6.6.1, with our DFT code for the band gap and the permittivities, and pydefect 0.10.1 for the correction"}, "notes": ["Charges from +1 to −1 were calculated, in a supercell of 56 atoms whose images lie 12.4 Å apart. There, at one mean-value k-point, away from Γ, VASP relaxed twelve defect structures with PBEsol, and then, with r²SCAN+rVV10, the best at each charge that the defect held. A relaxation stops, often at its first step in the second functional, once it is predicted to gain under 4 meV more in the first or 8 meV in the second, and that gain is counted. One that runs out of steps may have up to 50 meV left. The size correction (after Kumagai and Oba) uses a static permittivity of 9.5 to 9.6 by axis.", "Only the nearest neighbours are listed, so longer bonds may be left out.", "The remaining notes are on the crystal's structure and ground state.", "The gap in r²SCAN+rVV10 is typically 20 to 30% too narrow, by our tests.", "With spin–orbit coupling a gap in r²SCAN+rVV10 is usually too narrow, so it needn't be nearer the real one than the gap without."], "caution": "Some of these results are doubtful; see the notes after them.", "structure": {"cell": {"a": 6.193, "c": 11.782}, "sites": [["Cd", "2a", 0, 0, 0], ["Al", "2b", 0, 0, 0.5], ["Al", "2c", 0, 0.5, 0.25], ["Te", "8g", 0.2261, 0.2455, 0.6378]], "relaxed_in": "r²SCAN+rVV10", "starting_structure": "a calculated one from the Materials Project"}, "values": {"host_band_gap_eV": 2.57, "stable_charges": [1, -1], "further_charges_may_be_stable": true, "transition_levels": [{"charges": "+1/-1", "above_valence_band_eV": 2.22, "below_conduction_band_eV": 0.35}]}, "ground_state": {"method": "r²SCAN+rVV10", "program": "our DFT code", "energy_above_hull_meV_per_atom": 0, "magnetic_order": "none"}, "notes_on_the_results": {"notes": ["VASP then ran HSE06 on three of the defect's structures and on the perfect cell, with the atoms held. Those are the states that were stable in r²SCAN or might become so, and the hybrid hasn't tested any other charge. The valence-band top is the perfect cell's highest level, moved by r²SCAN's step from its k-point to the true top, and the gap of 2.6 eV is HSE06's by our DFT code. These values leave out spin–orbit coupling, which narrows the ground state's gap by 0.26 eV.", "As the Fermi level rises through the gap, the defect's charge goes from +1 to −1. (+1/−1) lies 2.22 eV above the valence-band top and 0.35 eV below the conduction-band bottom. It takes more than one electron at once, but there the charge 0 lies 0.07 eV higher, so near that a negative U isn't shown.", "Counting from the valence-band top, the study from r²SCAN+rVV10's energies, in the same gap, has (+1/−1) at 2.22 eV.", "At a charge of +1, it has 4 Te at 2.68 Å, where Cd had 4 Te at 2.83 Å. At a charge of −1, it has 4 Te at 2.79 to 3.34 Å and 2 Al at 2.94 to 3.00 Å, where Cd had 4 Te at 2.83 Å (of which 1 Te is now 4.41 Å away), and lies 1.9 Å off the site.", "HSE06 often makes so wide a gap too narrow, by a few tenths of an eV or, in the widest, by over 2 eV, so levels may lie further from one edge or both than is given, and one just inside the true gap may be missed."], "on_the_method": {"known_error": "This sort of defect wasn't checked systematically, but donors' levels deeper than 0.1 eV were 0.3 eV from measured ones on average, and anion vacancies' 0.5 eV."}}, "run_times": {"this_property": ["Our DFT code, r²SCAN single point, 2 runs (7 atoms): 9 s (4×4×4 k-mesh) and 17 s (200 k-points) on 4 vCPUs (AMD EPYC).", "Our DFT code, r²SCAN single point with band energies, 2 runs (7 atoms, 4×4×4 k-mesh): 11 s (bands at 26 k-points) and 18 s (bands at 62 k-points) on 4 vCPUs (AMD EPYC).", "Our DFT code, HSE06 single point with band energies (7 atoms, 4×4×4 k-mesh, bands at 2 k-points): 56 s on 16 vCPUs (AMD EPYC).", "Our DFT code, r²SCAN single point with band energies (7 atoms, 75 k-points, bands at 4 k-points): 9 s on 4 vCPUs (Intel Xeon 6975P-C).", "Our DFT code, r²SCAN DFPT Γ-point phonons, permittivity and Born charges with their ground state (7 atoms, 75 k-points, 7×7×7 k-mesh for the density and further k-points of its own for the field's response): 2.2 min on 4 vCPUs (AMD EPYC 9R45).", "pydefect, finite-size charge corrections, 14 runs: 2 to 3 s each on 4 vCPUs, summing to 33 s.", "Its runs, timed or not, include those on the perfect crystal, and the semilocal search for the defect's structures."]}}